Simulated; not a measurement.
{"formula": "ScFe4Ge6", "space_group": "Fmm2", "property": "altermagnetism and spin splitting", "method": {"name": "r²SCAN", "program": "dft", "known_error": "Its classing of a given order agreed with a second analysis for all 137 antiferromagnets in our tests, so it is as sure as the calculated order and structure."}, "notes": ["The remaining notes are on the crystal's structure and ground state.", "r²SCAN puts the magnetic metals Cr, Fe and Co too low in energy beside many of their compounds, so one that has been made can seem unstable, most of all where that element is among its competing phases.", "r²SCAN can give a metal moments that are too large, or that the real one lacks, and can choose the wrong order."], "caution": "Some of these results are doubtful; see the notes after them.", "structure": {"cell": {"a": 8.651, "b": 8.685, "c": 8.725}, "sites": [["Sc", "4a", 0, 0, 0], ["Fe", "8c", 0, 0.1653, 0.3967], ["Fe", "8d", 0.1662, 0, 0.5632], ["Ge", "8b", 0.25, 0.25, 0.4809], ["Ge", "8c", 0, 0.1753, 0.6907], ["Ge", "8d", 0.1864, 0, 0.2787]], "relaxed_in": "r²SCAN", "starting_structure": "a calculated one from the Alexandria database"}, "values": {"is_altermagnet": false, "best_other_order_less_best_altermagnet_meV_per_magnetic_atom": -2.0}, "ground_state": {"method": "r²SCAN", "program": "dft", "energy_above_hull_meV_per_atom": 141, "magnetic_order": "antiferromagnetic"}, "notes_on_the_results": {"notes": ["In the calculated order, spins are parallel out to 2.88 Å, and opposed in 2/3 of the Fe1–Fe2 pairs at 4.35 Å and in all of the Fe1–Fe1 pairs at 4.57 Å. An element's sites are numbered as they come in the structure. The real crystal's pattern can be another.", "It isn't an altermagnet, since a translation takes one spin's atoms to the other's, which makes the two spins' bands the same at every k-point. Of the orders that were searched, the best altermagnet lies within 4 meV per Fe of it, which is too close to rank.", "The remaining notes are on the crystal's structure and ground state.", "The crystal's relaxation began in space group I-42m with 11 atoms in the primitive cell, and didn't keep that symmetry."]}}